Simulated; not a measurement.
{"step": "AlCl3* → AlCl2* + Cl*", "covered_by": "CH2CHCH2*, 3 in the cell, or 3.0 a nm²", "face": "RhAl(110)", "about": "Part of a network of reactions for the thermal atomic layer deposition of RhAl on itself. The slab was cut from the crystal at rev-vdW-DF2's lattice (a = 2.990 Å), and is 6.4 Å thick, with its lowest 50% of atoms held and Al and Rh outermost. In rev-vdW-DF2 it had the lowest surface energy of 8 endings of 5 low-index faces that aren't polar, each in its smallest cell, at chemical potentials midway between those of the film's equilibria with its two neighbouring solids. In rev-vdW-DF2's tests of this slab with Cl, CO and an adatom, a finer k-mesh than the energies' moved an energy of adsorption by up to 0.04 eV (2.3%), a wider cell (where the site was the same) by 0.009 eV (0.5%), and more held layers by 0.06 eV (3.7%), where the percentages are of those energies' mean size.", "method": "Plane-wave PAW DFT in our DFT code. rev-vdW-DF2 made the structures and vibrations, from starts that learned potentials proposed, and r²SCAN+rVV10, optB88-vdW and RPBE are single points on those structures. optB88-vdW is close kin to rev-vdW-DF2, so their agreement shows little. RPBE has no dispersion, so it binds large fragments too weakly, to the slab and to each other. A star marks what is adsorbed. Energies are electronic, with no zero-point energy unless they say so. PET-MAD ran with D3 dispersion. The slab is Al32Rh32, with its lowest 32 atoms held, in a cell of 1.01 nm² by 22.5 Å, with a dipole correction. Its k-mesh is 2×2 shifted for structures and 3×3 for energies, which are extrapolated from a Gaussian smearing of 0.2 eV. Each energy had a search for lower electronic states. rev-vdW-DF2's also tested for a magnet, and the other methods have spin only where it found one. In a bond or a structure the slab's atoms are marked (s) and the layer's (l), and z is from the slab's highest atom under the layer alone. Atoms count as bonded within 1.22 times the sum of their covalent radii plus 0.1 Å, and hollows of different stacking aren't told apart. Wavenumbers are with the slab held still, so by the reduced mass the stretch of a bond to one of its atoms is too low, by up to about half where that atom is much the lighter. The layer is held still too, so the stretch of a heavy atom's bond to one of its light atoms can be several times too low. The layer's copies are spectators, and whatever the equation names is added to them. Every structure has that same count, which stay whole on the slab but are arranged anew, and its energy is taken against the layer alone, as its own search arranged it, which needn't be the lowest way. What is added can squeeze the spectators into the rest of a small cell, which can cost more than on a wide face at this coverage. Only a metal atom that is added, bare or in a complex, may bond to spectators, and not if one of its ligands is their like. Any other bond to one counts as another species, and so as another step. Whether such a layer would form, or last at a process's temperature, isn't tested here. Each reactant and product is at its lowest found, in a cell of its own with the whole layer. But AlCl3* was sought by landing the free molecule, so a lower form may lie behind a barrier. A path may pass through such a form, and the values still count from the given one.", "the_layer_alone_in_rev-vdW-DF2": {"copies_by_their_bonds": {"C to 1 Rh (×3)": 3}}, "search": "The learned potential PET-MAD began 18 scans and 40 guesses with the bonds half made, tried tops in 64 further arrangements of the spectators, and refined the lowest. DFT tried 3 of its lowest paths, and a lower one may exist. Moves between sites, of the spectators too, are taken to be faster than the step.", "known_errors": ["Against 15 barriers of small molecules on Ru, Rh, Ir and NiAl, derived from measurements (three are those of functionals that match molecular beams, one of them RPBE), the mean absolute error was 0.41 eV (46% of the mean size) in rev-vdW-DF2, 0.50 (55%) in r²SCAN+rVV10, 0.35 (39%) in optB88-vdW and 0.16 (18%) in RPBE. On average rev-vdW-DF2 put the 7 from the gas 0.56 eV (77%) too low, the 5 splittings on the surface 0.29 eV (31%) too low and the 3 recombinations 0.28 eV (22%) too high. In rev-vdW-DF2, 29 differences between them of over 0.2 eV (0.87 on average) were 58% off, and 86% had the right sign. So rev-vdW-DF2 missed our pass mark (0.2 eV and 25%, with differences under 50% off and 85% right in sign). RPBE met it. Trends between faces are barely tested. No measured case had a halogen, a precursor or a large ligand, or was on Mo or a silicide.", "In all 26 whole reactions that were checked against tabulated enthalpies (of metal halides, carbonyls and RuO₄), all four methods put the way from the gaseous precursor to the film too far uphill, by a mean 1.6 to 1.9 eV a molecule (47% to 57% of the mean size). Their spread doesn't show this error, and how it's shared among the steps is unknown.", "That check is of clean faces. Among spectators only two values were checked, water's binding among O on Ru and CO's barrier to burning among O on Rh (with 0.44 of a layer, against the measured 0.5), and the mean absolute error was 0.18 eV (20% of the mean size) in rev-vdW-DF2, 0.33 (37%) in r²SCAN+rVV10, 0.18 (21%) in optB88-vdW and 0.27 (30%) in RPBE. These are too few for a pass.", "A lower arrangement may exist. A fragment that is no step's reactant has seldom had such a start.", "Of 161 random states and tops on covered faces, a search twice as long from another seed found one lower by over 0.1 eV for 29 (18%), by 1.12 eV at most, and only a higher one for 25. It found one for 1 of the 2 that had none.", "In 14 random cases with no spin in the narrower cells, VASP's r²SCAN+rVV10 gave the saddles' heights over their two ends within 0.008 eV of this program's on average (1.0% of their mean size), and 0.04 eV at worst."], "outcome": "The top is a saddle that was converged on DFT's forces, with a negative curvature along its mode. DFT relaxations from its two sides gave the structures before and after it. Those could stop at 0.05 eV/Å, so either may be a shelf and no true minimum.", "top_above_the_reactants_eV": {"covered": {"rev-vdW-DF2": 0.74, "r²SCAN+rVV10": 0.7, "optB88-vdW": 0.74, "RPBE": 0.9, "range": "0.20 eV, 26% of their mean size (0.04 eV without RPBE)"}}, "top_above_the_free_molecule_eV": {"covered": {"rev-vdW-DF2": -1.56, "r²SCAN+rVV10": -1.86, "optB88-vdW": -1.61, "RPBE": 0.08, "range": "1.94 eV, 152% of their mean size (0.30 eV without RPBE)", "signs": "differ, but only by RPBE's"}, "clean": {"rev-vdW-DF2": -1.95, "r²SCAN+rVV10": -2.21, "optB88-vdW": -1.92, "RPBE": -0.89}}, "rise_of_the_top_from_the_clean_face_eV": {"rev-vdW-DF2": 0.39, "r²SCAN+rVV10": 0.36, "optB88-vdW": 0.31, "RPBE": 0.97, "range": "0.66 eV, 130% of their mean size (0.08 eV without RPBE)", "signs": "agree"}, "entrance": "PET-MAD pressed the molecule through the layer onto the slab and lifted it off in several ways, and DFT relaxed only the highest point of the lowest one or two, with the height of its centre held and springs that keep its bonds from stretching far, which can raise it. A point whose layer then moved by over 0.8 Å is passed over, so the easiest way in may be lower. It lay 4.9 Å from the slab, and at -0.49 eV against the free molecule in rev-vdW-DF2. So no clear barrier over the gas was seen, but the potential may hide one further in.", "rates": {"about": "By transition-state theory, at kT/h over the highest in free energy of the top and the two sides, with no tunnelling, diffusion or count of equivalent paths. Where two fragments meet, a constant is per site, and is to be multiplied by both coverages. The adsorbate's atoms vibrate harmonically on a rigid slab, with imaginary modes and those under 50 cm⁻¹ raised to that, which understates the entropy of what is loosely bound. They leave out the layer's own vibrations and the entropy of its arrangements. The products apart have no energy here, so no rise to them is counted.", "°C": [200, 300, 400], "forward": {"rev-vdW-DF2_zero_point_change_to_the_top_eV": -0.02, "rev-vdW-DF2_prefactor_over_the_top_at_300_°C_per_s": "4.6e+12", "log10_rate_constant_per_s": {"rev-vdW-DF2": [4.9, 6.3, 7.3], "r²SCAN+rVV10": [5.3, 6.6, 7.6], "optB88-vdW": [4.9, 6.3, 7.3], "RPBE": [3.2, 4.9, 6.0], "range": [2.1, 1.7, 1.6], "range_without_RPBE": [0.4, 0.3, 0.3]}}, "from_the_gas": {"about": "Of an ideal gas that is trapped at every collision, and then either leaves or takes this step, on 15 sites a nm². It assumes a free way to where the path begins, which may be a ready hole in the layer, so the real chance may be orders of magnitude lower.", "collisions_per_site_and_s_at_10_Pa": [7000.0, 6400.0, 5900.0], "log10_chance_per_collision_if_the_way_in_is_free": {"rev-vdW-DF2": [0.0, 0.0, 0.0], "r²SCAN+rVV10": [0.0, 0.0, 0.0], "optB88-vdW": [0.0, 0.0, 0.0], "RPBE": [-5.5, -5.2, -4.9], "range": [5.5, 5.2, 4.9], "range_without_RPBE": [0.0, 0.0, 0.0]}}}, "in_rev-vdW-DF2": {"apart": {"AlCl3*": "Al to 1 Al and 1 Rh; Cl to 1 Rh"}, "along_the_path": {"before": {"eV_against_the_top_on_the_structures_mesh": -0.7, "parting_Al1–Cl3_Å": 2.28, "bonded": "Al to 1 Al and 1 Rh; Cl to 1 Rh"}, "top": {"eV_against_the_top_on_the_structures_mesh": 0.0, "parting_Al1–Cl3_Å": 2.85, "bonded": "Al to 2 Al and 2 Rh; Cl to 1 Al and 1 Rh"}, "after": {"eV_against_the_top_on_the_structures_mesh": -0.02, "parting_Al1–Cl3_Å": 3.2, "bonded": "Al to 2 Al and 2 Rh; Cl to 1 Al and 1 Rh"}}, "at_the_top": {"bonds_to_the_slab_Å": {"Al1–Rh(s)": [2.44, 2.78], "Al1–Al(s)": [3.0, 3.01], "Cl3–Al(s)": [2.58], "Cl3–Rh(s)": [2.58]}, "own_bonds_Å": {"Al1–Cl2": 2.18, "Al1–Cl4": 2.17}, "bader_charge_e": -0.27, "bader_charges_e": {"Al1": 2.01, "Cl2": -0.81, "Cl3": -0.67, "Cl4": -0.8}, "work_function_eV": {"the_layer_alone": 3.93, "with_it": 4.91}, "wavenumbers_cm-1": "31i 55 74 84 98 115 117 144 193 226 442 451", "to_the_nearest_spectators_Å": ["Cl4–H(l) 2.45", "Cl3–H(l) 2.61", "Cl3–H(l) 2.69"], "structure_Å": "Al1 0.00 0.00 2.00; Cl2 -1.25 1.28 3.25; Cl3 2.22 1.79 2.09; Cl4 0.99 -1.28 3.44; Al(s) 1.89 -1.01 -0.11; Al(s) -1.63 1.49 -0.05; Rh(s) 0.95 1.50 -0.14; Rh(s) -0.67 -0.90 -0.17; Al(s) 3.54 1.48 -0.10; H(l) 2.36 -3.07 2.48; H(l) 4.81 1.87 2.40; H(l) 3.72 4.01 2.30"}}, "run_times": ["a search for a fragment's layers with the learned potential PET-MAD (144 atoms): 6,071 s on 16 vCPUs (AMD EPYC).", "anneals by molecular dynamics, and relaxations with a learned potential, and not DFT (88 atoms): 100 s on one shared H100.", "relaxations with a learned potential, and not DFT (88 atoms): 2 s on one shared H100.", "rev-vdW-DF2 relaxation of a slab in our DFT code, 5 runs (88 atoms): 99 to 250 s each on 16 vCPUs (AMD EPYC, Intel Xeon).", "rev-vdW-DF2 single point on a slab in our DFT code, with a search for lower electronic states, 4 runs (88 to 92 atoms): 19 to 681 s each on 16 vCPUs (AMD EPYC, Intel Xeon).", "a search for a fragment's poses with the learned potential PET-MAD (68 atoms): 468 s on 16 vCPUs (AMD EPYC).", "a search for a step's saddles with the learned potential PET-MAD, 2 runs (68 to 92 atoms): 668 to 1,543 s each on 16 vCPUs (Intel Xeon).", "a search for a fragment's poses among spectators with the learned potential PET-MAD (92 atoms): 598 s on 16 vCPUs (Intel Xeon).", "rev-vdW-DF2 search for a saddle and its ends in our DFT code, with the learned potential PET-MAD choosing the steps (92 atoms): 659 s on 16 vCPUs (AMD EPYC).", "r²SCAN+rVV10 single point on a slab in our DFT code, with a search for lower electronic states, 2 runs (88 to 92 atoms): 96 to 248 s each on 16 vCPUs (AMD EPYC, Intel Xeon).", "optB88-vdW single point on a slab in our DFT code, with a search for lower electronic states, 2 runs (88 to 92 atoms): 35 to 39 s each on 16 vCPUs (AMD EPYC).", "RPBE single point on a slab in our DFT code, with a search for lower electronic states, 2 runs (88 to 92 atoms): 84 to 103 s each on 16 vCPUs (Intel Xeon).", "rev-vdW-DF2 force constants of an adsorbate by finite differences in our DFT code (92 atoms): 311 s on 16 vCPUs (Intel Xeon)."]}